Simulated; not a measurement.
{"formula": "LaAgTe2", "space_group": "P2_1/c", "property": "electric field gradients and quadrupole couplings", "method": {"name": "r²SCAN+rVV10", "program": "dft", "known_error": "In our tests on 74 crystals, 83 quadrupole couplings of various elements lay typically 10% from the measured ones, and within 25% four times in five, though small ones can be far off."}, "notes": ["The gradients are for atoms at rest. Vzz is the tensor's principal value of largest size. A coupling is the size of eQVzz/h, for the isotope's tabulated quadrupole moment Q (Stone, IAEA, INDC(NDS)-0833, 2021). A site's number counts its element's sites in the structure's order.", "Spin–orbit coupling is left out, which can move the gradients at and beside Te. In our tests it moved some heavy elements' by next to nothing, and Bi's in Bi₂Se₃ by over half.", "The remaining notes are on the crystal's structure and ground state.", "r²SCAN+rVV10 puts Cu's and Ag's filled d levels too high, so such a compound's gap is typically 0.6 to 1.1 eV too narrow, and can close.", "With spin–orbit coupling a gap in r²SCAN+rVV10 is usually too narrow, so it needn't be nearer the real one than the gap without."], "structure": {"cell": {"a": 8.012, "b": 8.716, "c": 8.476, "beta": 114.6}, "sites": [["Ag", "4e", 0.2428, 0.2151, 0.3436], ["La", "4e", 0.2474, 0.631, 0.5131], ["Te", "4e", 0.0563, 0.5714, 0.7833], ["Te", "4e", 0.4756, 0.1723, 0.1693]], "relaxed_in": "r²SCAN+rVV10", "starting_structure": "a calculated one from the Alexandria database"}, "values": {"sites": {"Ag": {"Vzz_1e21_V_per_m2": 3.35, "asymmetry": 0.21}, "La": {"Vzz_1e21_V_per_m2": 2.98, "asymmetry": 0.5, "Vzz_axis": "at 41° to its shortest bond (to Te)", "isotope": "139La", "quadrupole_coupling_size_MHz": 14.9, "highest_NQR_line_MHz": 3.1}, "Te1": {"Vzz_1e21_V_per_m2": 20.6, "asymmetry": 0.05}, "Te2": {"Vzz_1e21_V_per_m2": -12.4, "asymmetry": 0.34}}}, "ground_state": {"method": "r²SCAN+rVV10", "program": "dft", "energy_above_hull_meV_per_atom": 90, "magnetic_order": "none"}, "notes_on_the_results": {"notes": ["The remaining notes are on the crystal's structure and ground state.", "Another structure of this formula, one from Alexandria in space group P2_1/c too but with its atoms arranged differently, lies 84 meV per atom below the crystal."]}, "run_times": {"this_property": ["r²SCAN+rVV10 single point with electric field gradients (16 atoms, 72 k-points): 23 s on 16 vCPUs (Intel Xeon)."]}}